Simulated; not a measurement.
{"formula": "Ba6BiP3", "space_group": "P2_1/m", "property": "infrared spectrum", "method": {"name": "r²SCAN+rVV10, from the harmonic vibrations at Γ and the Born charges, with the response to a field in r²SCAN", "program": "dft", "known_error": "In our tests of r²SCAN on 200 measured infrared and Raman lines of 41 crystals, half of the frequencies were within 1.6% and nine in ten within 7%, soft ones worst, but no intensity was compared with a measurement."}, "notes": ["By symmetry, the optical modes are 20Ag + 10Bg, seen in Raman spectra alone; and 9Au + 18Bu, seen in infrared spectra alone.", "Only a few kinds of bond are examined in naming a mode's motion, so it may also stretch others.", "The lines are at their harmonic, transverse frequencies. Stability away from Γ wasn't calculated. Intensities are areas, averaged over directions and for a mole of the formula as it's written. A relative one has the largest as 100, and is null where symmetry forbids the line. Brackets give the direction of the field that is absorbed. Only the main shares of the kinetic energy are given.", "The values leave out spin–orbit coupling.", "The remaining notes are on the crystal's structure and ground state.", "Without spin–orbit coupling, the gap in r²SCAN+rVV10 of a compound of Pb, Bi or Po can be far wider than the real one, as it is in PbTe and Bi₂Te₃.", "With spin–orbit coupling a gap in r²SCAN+rVV10 is usually too narrow, so it needn't be nearer the real one than the gap without."], "caution": "Some of these results are doubtful; see the notes after them.", "structure": {"cell": {"a": 12.933, "b": 4.862, "c": 13.396, "beta": 107.54}, "sites": [["Ba", "2e", 0.0304, 0.25, 0.3985], ["Ba", "2e", 0.1053, 0.25, 0.9461], ["Ba", "2e", 0.377, 0.25, 0.5454], ["Ba", "2e", 0.5799, 0.25, 0.9125], ["Ba", "2e", 0.7031, 0.25, 0.2414], ["Ba", "2e", 0.7829, 0.25, 0.7282], ["Bi", "2e", 0.4377, 0.25, 0.2985], ["P", "2e", 0.0415, 0.25, 0.1688], ["P", "2e", 0.3374, 0.25, 0.911], ["P", "2e", 0.8169, 0.25, 0.4945]], "relaxed_in": "r²SCAN+rVV10", "starting_structure": "a calculated one from the Alexandria database"}, "values": {"infrared_active_lines": 27, "strongest_line_cm-1": 184, "its_intensity_km_per_mol": 745, "total_intensity_km_per_mol": 4158, "highest_polar_longitudinal_frequency_cm-1": 245, "lines": [{"frequency_cm-1": 31, "symmetry": "Au (∥ b)", "relative_intensity": 0, "raman_active": false, "kinetic_energy": "Ba 89%"}, {"frequency_cm-1": 35, "symmetry": "Ag", "relative_intensity": null, "raman_active": true, "kinetic_energy": "Ba 75%, Bi 17%"}, {"frequency_cm-1": 35, "symmetry": "Bu (⊥ b)", "relative_intensity": 0, "raman_active": false, "kinetic_energy": "Ba 74%, Bi 18%"}, {"frequency_cm-1": 38, "symmetry": "Ag", "relative_intensity": null, "raman_active": true, "kinetic_energy": "Ba 67%, Bi 29%"}, {"frequency_cm-1": 40, "symmetry": "Bg", "relative_intensity": null, "raman_active": true, "kinetic_energy": "Ba 82%"}, {"frequency_cm-1": 42, "symmetry": "Bu (⊥ b)", "relative_intensity": 0, "raman_active": false, "kinetic_energy": "Ba 79%"}, {"frequency_cm-1": 43, "symmetry": "Bg", "relative_intensity": null, "raman_active": true, "kinetic_energy": "Bi 51%, Ba 46%"}, {"frequency_cm-1": 46, "symmetry": "Au (∥ b)", "relative_intensity": 0, "raman_active": false, "kinetic_energy": "Ba 84%"}, {"frequency_cm-1": 49, "symmetry": "Bu (⊥ b)", "relative_intensity": 1, "raman_active": false, "kinetic_energy": "Ba 88%"}, {"frequency_cm-1": 50, "symmetry": "Ag", "relative_intensity": null, "raman_active": true, "kinetic_energy": "Ba 65%, Bi 29%"}, {"frequency_cm-1": 51, "symmetry": "Bg", "relative_intensity": null, "raman_active": true, "kinetic_energy": "Ba 78%"}, {"frequency_cm-1": 51, "symmetry": "Au (∥ b)", "relative_intensity": 0, "raman_active": false, "kinetic_energy": "Ba 63%, Bi 33%"}, {"frequency_cm-1": 54, "symmetry": "Ag", "relative_intensity": null, "raman_active": true, "kinetic_energy": "Ba 77%, Bi 19%"}, {"frequency_cm-1": 61, "symmetry": "Bg", "relative_intensity": null, "raman_active": true, "kinetic_energy": "Ba 87%"}, {"frequency_cm-1": 65, "symmetry": "Au (∥ b)", "relative_intensity": 3, "raman_active": false, "kinetic_energy": "Ba 74%, Bi 25%"}, {"frequency_cm-1": 65, "symmetry": "Bu (⊥ b)", "relative_intensity": 0, "raman_active": false, "kinetic_energy": "Ba 80%"}, {"frequency_cm-1": 68, "symmetry": "Ag", "relative_intensity": null, "raman_active": true, "kinetic_energy": "Ba 72%, Bi 28%"}, {"frequency_cm-1": 69, "symmetry": "Bg", "relative_intensity": null, "raman_active": true, "kinetic_energy": "Ba 97%"}, {"frequency_cm-1": 69, "symmetry": "Bu (⊥ b)", "relative_intensity": 2, "raman_active": false, "kinetic_energy": "Ba 85%"}, {"frequency_cm-1": 70, "symmetry": "Ag", "relative_intensity": null, "raman_active": true, "kinetic_energy": "Ba 77%, Bi 15%"}, {"frequency_cm-1": 70, "symmetry": "Bg", "relative_intensity": null, "raman_active": true, "kinetic_energy": "Ba 98%"}, {"frequency_cm-1": 71, "symmetry": "Au (∥ b)", "relative_intensity": 1, "raman_active": false, "kinetic_energy": "Ba 97%"}, {"frequency_cm-1": 72, "symmetry": "Bu (⊥ b)", "relative_intensity": 12, "raman_active": false, "kinetic_energy": "Ba 51%, Bi 48%"}, {"frequency_cm-1": 74, "symmetry": "Bu (⊥ b)", "relative_intensity": 5, "raman_active": false, "kinetic_energy": "Ba 76%, Bi 22%"}, {"frequency_cm-1": 75, "symmetry": "Au (∥ b)", "relative_intensity": 22, "raman_active": false, "kinetic_energy": "Ba 79%, Bi 18%"}, {"frequency_cm-1": 76, "symmetry": "Ag", "relative_intensity": null, "raman_active": true, "kinetic_energy": "Ba 76%, Bi 20%"}, {"frequency_cm-1": 79, "symmetry": "Bg", "relative_intensity": null, "raman_active": true, "kinetic_energy": "Ba 71%, Bi 28%"}, {"frequency_cm-1": 80, "symmetry": "Ag", "relative_intensity": null, "raman_active": true, "kinetic_energy": "Ba 82%"}, {"frequency_cm-1": 83, "symmetry": "Bu (⊥ b)", "relative_intensity": 5, "raman_active": false, "kinetic_energy": "Ba 81%"}, {"frequency_cm-1": 85, "symmetry": "Ag", "relative_intensity": null, "raman_active": true, "kinetic_energy": "Ba 90%"}, {"frequency_cm-1": 88, "symmetry": "Bu (⊥ b)", "relative_intensity": 5, "raman_active": false, "kinetic_energy": "Ba 91%"}, {"frequency_cm-1": 90, "symmetry": "Ag", "relative_intensity": null, "raman_active": true, "kinetic_energy": "Ba 91%"}, {"frequency_cm-1": 91, "symmetry": "Ag", "relative_intensity": null, "raman_active": true, "kinetic_energy": "Ba 94%"}, {"frequency_cm-1": 97, "symmetry": "Bu (⊥ b)", "relative_intensity": 8, "raman_active": false, "kinetic_energy": "Ba 92%"}, {"frequency_cm-1": 97, "symmetry": "Ag", "relative_intensity": null, "raman_active": true, "kinetic_energy": "Ba 90%"}, {"frequency_cm-1": 103, "symmetry": "Bu (⊥ b)", "relative_intensity": 8, "raman_active": false, "kinetic_energy": "Ba 91%"}, {"frequency_cm-1": 103, "symmetry": "Ag", "relative_intensity": null, "raman_active": true, "kinetic_energy": "Ba 89%"}, {"frequency_cm-1": 111, "symmetry": "Ag", "relative_intensity": null, "raman_active": true, "kinetic_energy": "Ba 92%"}, {"frequency_cm-1": 113, "symmetry": "Bu (⊥ b)", "relative_intensity": 2, "raman_active": false, "kinetic_energy": "Ba 97%"}, {"frequency_cm-1": 149, "symmetry": "Ag", "relative_intensity": null, "raman_active": true, "kinetic_energy": "P 80%, Ba 19%", "motion": "stretches Ba–P"}, {"frequency_cm-1": 163, "symmetry": "Bg", "relative_intensity": null, "raman_active": true, "kinetic_energy": "P 86%", "motion": "stretches Ba–P"}, {"frequency_cm-1": 166, "symmetry": "Au (∥ b)", "relative_intensity": 44, "raman_active": false, "kinetic_energy": "P 88%", "motion": "stretches Ba–P"}, {"frequency_cm-1": 167, "symmetry": "Bu (⊥ b)", "relative_intensity": 32, "raman_active": false, "kinetic_energy": "P 83%, Ba 17%", "motion": "stretches Ba–P"}, {"frequency_cm-1": 169, "symmetry": "Bg", "relative_intensity": null, "raman_active": true, "kinetic_energy": "P 86%", "motion": "stretches Ba–P"}, {"frequency_cm-1": 171, "symmetry": "Au (∥ b)", "relative_intensity": 50, "raman_active": false, "kinetic_energy": "P 87%", "motion": "stretches Ba–P"}, {"frequency_cm-1": 176, "symmetry": "Bu (⊥ b)", "relative_intensity": 99, "raman_active": false, "kinetic_energy": "P 86%", "motion": "stretches Ba–P"}, {"frequency_cm-1": 182, "symmetry": "Ag", "relative_intensity": null, "raman_active": true, "kinetic_energy": "P 84%, Ba 16%", "motion": "stretches Ba–P"}, {"frequency_cm-1": 184, "symmetry": "Bu (⊥ b)", "relative_intensity": 100, "raman_active": false, "kinetic_energy": "P 88%", "motion": "stretches Ba–P"}, {"frequency_cm-1": 192, "symmetry": "Au (∥ b)", "relative_intensity": 77, "raman_active": false, "kinetic_energy": "P 86%", "motion": "stretches Ba–P"}, {"frequency_cm-1": 192, "symmetry": "Ag", "relative_intensity": null, "raman_active": true, "kinetic_energy": "P 90%", "motion": "stretches Ba–P"}, {"frequency_cm-1": 193, "symmetry": "Bg", "relative_intensity": null, "raman_active": true, "kinetic_energy": "P 86%", "motion": "stretches Ba–P"}, {"frequency_cm-1": 201, "symmetry": "Bu (⊥ b)", "relative_intensity": 48, "raman_active": false, "kinetic_energy": "P 89%", "motion": "stretches Ba–P"}, {"frequency_cm-1": 204, "symmetry": "Ag", "relative_intensity": null, "raman_active": true, "kinetic_energy": "P 94%", "motion": "stretches Ba–P"}, {"frequency_cm-1": 220, "symmetry": "Bu (⊥ b)", "relative_intensity": 25, "raman_active": false, "kinetic_energy": "P 91%", "motion": "stretches Ba–P"}, {"frequency_cm-1": 226, "symmetry": "Ag", "relative_intensity": null, "raman_active": true, "kinetic_energy": "P 92%", "motion": "stretches Ba–P"}, {"frequency_cm-1": 229, "symmetry": "Bu (⊥ b)", "relative_intensity": 8, "raman_active": false, "kinetic_energy": "P 95%", "motion": "stretches Ba–P"}, {"frequency_cm-1": 242, "symmetry": "Ag", "relative_intensity": null, "raman_active": true, "kinetic_energy": "P 95%", "motion": "stretches Ba–P"}]}, "ground_state": {"method": "r²SCAN+rVV10", "program": "dft", "energy_above_hull_meV_per_atom": 18, "magnetic_order": "none"}, "notes_on_the_results": {"notes": ["The second strongest line, at 176 cm⁻¹, is 99% as strong as the strongest, so a small error could make them change places.", "The Born charges, as means over directions and each element's atoms, are 2.26 for Ba, −3.26 for Bi and −3.42 for P. A line's dipole needn't follow from the mean Born charges, since their principal values run from 1.72 to 2.83 for Ba."]}, "run_times": {"this_property": ["r²SCAN+rVV10 finite-difference Γ-point phonons with their ground state (20 atoms, 48 k-points): 8.8 min on 16 vCPUs (Intel Xeon).", "r²SCAN DFPT permittivity and Born charges with their ground state (20 atoms, 48 k-points, 144-point k-mesh for the density and further k-points of its own for the field's response): 15 min on 16 vCPUs (Intel Xeon).", "Together these used 6.4 vCPU-hours."]}}